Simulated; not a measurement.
{"formula": "Rb2Li2CaBr6", "space_group": "C2/m", "property": "refractive index and optical absorption", "method": {"name": "r²SCAN+rVV10 by independent particles, moved to HSE06's gap, without excitons, local fields, phonons or spin–orbit coupling", "program": "dft", "known_error": "In our tests on 54 crystals with direct gaps over 1.2 eV, it missed the refractive index measured below the gap by 3% on average, while Abbe numbers were about a quarter too high, and absorption near the edge was often only half the measured."}, "notes": ["The onsets rest on HSE06's gap, which is too narrow in such halides, and leave out excitons, which lower a real edge and so take back part of that error. In our tests on five, that gap lay from 1.5 eV under the measured edge of absorption to 0.3 above it.", "The remaining notes are on the crystal's structure and ground state.", "The gap of a halide in r²SCAN+rVV10 is typically 25 to 35% too narrow, by our tests."], "structure": {"cell": {"a": 13.336, "b": 7.774, "c": 7.962, "beta": 117.51}, "sites": [["Rb", "4i", 0.2183, 0, 0.6799], ["Li", "4i", 0.4375, 0, 0.25], ["Ca", "2a", 0, 0, 0], ["Br", "4i", 0.2379, 0, 0.1209], ["Br", "8j", 0.051, 0.2485, 0.2971]], "relaxed_in": "r²SCAN+rVV10", "starting_structure": "a calculated one from the Alexandria database"}, "values": {"refractive_index_at_long_wavelengths": 1.66, "electronic_permittivity": 2.74, "refractive_index_at_589_nm": 1.68, "refractive_index_at_589_nm_by_polarisation": {"at 13° from c": 1.68, "along b": 1.68, "at 41° from a": 1.69}, "birefringence_at_long_wavelengths": 0.012, "birefringence_at_589_nm": 0.012, "abbe_number": 36, "onset_of_direct_absorption_at_1_per_μm_eV": 5.69, "onset_above_band_gap_eV": 0.25, "onset_of_direct_absorption_at_10_per_μm_eV": 6.44, "direct_absorption_at_589_nm_per_μm": 0, "efficiency_of_an_ideal_solar_cell_0.5_μm_thick_by_direct_absorption_percent": 0.0}, "ground_state": {"method": "r²SCAN+rVV10", "program": "dft", "energy_above_hull_meV_per_atom": 71, "magnetic_order": "none"}, "notes_on_the_results": {"notes": ["Every transition is moved up by 0.62 eV, which makes the least direct gap 5.48 eV, as in HSE06. The band gap in HSE06 is 5.44 eV, and without phonons nothing is absorbed between the two.", "The transition across r²SCAN+rVV10's least direct gap, at Γ, is forbidden or nearly so: its Kane energy 2|p|²/m is under 0.01 eV. The first transition at that point whose mean Kane energy is 1 eV or more lies 0.08 eV higher.", "Some polarisation reaches 1 per μm at 5.58 eV, and at 5.95 eV all of them do, a spread of 0.37 eV. The first polarisation lies along b and the last at 42° from a, 90° apart.", "Up to 12 eV, the mean ε₂, smoothed by 0.1 eV, has peaks of 3.6 at 7.3 eV and 4.1 at 8.6 eV."]}, "run_times": {"this_property": ["HSE06 single point with band energies (11 atoms, 16 k-points, bands at 3 k-points): 13 s on 16 vCPUs (Intel Xeon).", "r²SCAN+rVV10 single point with independent-particle optics (11 atoms, 48 k-points, 107 bands, k·p interpolation between the k-points): 78 s on 4 vCPUs (Intel Xeon).", "r²SCAN+rVV10 single point with independent-particle optics (11 atoms, 48 k-points, 1 k-point for the optics, 40 empty bands): 38 s on 4 vCPUs (Intel Xeon).", "Together these used 11 vCPU-minutes."]}}